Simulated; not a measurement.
{"formula": "Mg2HfPd3", "space_group": "Cmmm", "property": "optical response and colour of a metal", "method": {"name": "r²SCAN", "program": "dft", "known_error": "In our tests on 21 metals, its reflectance near 633 nm missed the measured one by 4 percentage points in the median, but by 19 to 28 in copper, TiN and AuAl₂, and in an earlier test by 38 in VN."}, "notes": ["The spectrum is that of independent particles, without local fields or spin–orbit coupling. The free electrons' damping isn't calculated, but taken as 0.1 eV. The transitions between bands are smeared by 0.1 eV, and their lifetimes, which would smooth peaks and dips, are left out.", "A reflectance is a flat surface's at normal incidence, and the colour is that of its mirror reflection in daylight. They and ε are means over polarisations. The film is free-standing and has that mean ε, and the sunlight is AM1.5G. The sphere is far smaller than the wavelength, and a value for a range is a mean over photon energy.", "The lowest plasmon is taken as the first energy at which ε₁ rises through zero with an ε₂ under 2, or under 5 if that zero is sharp. The strongest peak of energy loss can lie far higher. Over 8 eV ε₁ often grazes zero, so the plasmon can be many eV wide, and another zero could have counted. Its energy hasn't been tested against measurement."], "caution": "The crystal's structure or ground state is in some doubt; see the notes after the results.", "values": {"unscreened_plasma_energy_of_free_electrons_eV": 5.27, "least_unscreened_plasma_energy_over_polarisations_eV": 5.1, "polarisation_of_plasmon_and_onset": "none, as they are those of the mean ε", "lowest_plasmon_eV": 12.29, "interband_onset_eV": null, "reflectance_percent": {"450 nm": 39, "550 nm": 50, "633 nm": 60, "650 nm": 63}, "permittivity_at_633_nm": {"ε1": -6.8, "ε2": 9.0}, "interband_ε2": {"0.5 eV": 72, "0.75 eV": 33, "1 eV": 25, "1.25 eV": 23, "1.5 eV": 15, "2 eV": 8.5, "3 eV": 8.9, "5 eV": 6.9}, "plasmonic_quality_−ε1/ε2_at_633_nm": 0.75, "colour_CIELAB": {"L*": 76, "a*": 4, "b*": 12, "C*": 12}, "sunlight_absorbed_by_an_opaque_piece_percent": 36, "daylight_through_a_10_nm_film_percent": 44, "width_of_hyperbolic_range_eV": 0.0, "absorption_of_a_small_sphere_in_water_um2_per_um3": {"400 to 700 nm": 26, "700 to 1350 nm": 5.3}, "mean_interband_ε2_from_800_to_2500_nm": 30}, "structure": {"cell": {"a": 4.604, "b": 13.769, "c": 6.351}, "sites": [["Mg", "2a", 0, 0, 0], ["Mg", "2d", 0, 0, 0.5], ["Mg", "4i", 0, 0.3308, 0], ["Hf", "4j", 0, 0.3391, 0.5], ["Pd", "4l", 0, 0.5, 0.242], ["Pd", "8n", 0, 0.1701, 0.2562]], "relaxed_in": "r²SCAN", "starting_structure": "a guess, made by putting other elements into another crystal's structure, and relaxing or resizing it with learned potentials"}, "ground_state": {"method": "r²SCAN", "program": "dft", "energy_above_hull_meV_per_atom": 0, "magnetic_order": "none"}, "notes_on_the_results": {"notes": ["The free electrons' plasma energy is 5.27 eV (5.5 along a, 5.2 along b and 5.1 along c). The mean ε₁ first rises through zero at 2.64 eV, but with an ε₂ of 7.8 that is too damped to count as a plasmon. The lowest zero that is sharp, or has little loss, is the plasmon at 12.29 eV.", "Up to 8 eV, the mean ε₂ of the transitions between bands has a local peak of 9.9 at 3.2 eV. It is already over 1 at 0.3 eV, the lowest energy that is looked at, so no onset is given. A clear window, in which it stays under 1 just above the plasmon, is looked for only where the plasmon lies under 5 eV.", "At 633 nm, by axis, ε is −4.2 + 8.1i along a, −6.6 + 10i along b and −9.7 + 8.7i along c. Depending on the polarisation, it reflects 53% along a, 59% along b and 69% along c, a contrast of 16 points.", "The absorption of a small sphere of it in water has no strong, clear peak between 0.5 and 5 eV, but rises to 63 μm² per μm³ by 5 eV. The sphere's plasmon needs ε₁ near −3.5 and a small ε₂.", "From 2.41 eV to 5.84 eV, ε₁ is negative for one polarisation and positive for another. But to count as hyperbolic it has to be larger in size than ε₂ in both, and no such range is 0.05 eV wide. Within that stretch it comes nearest at 2.79 eV, where ε is 3.3 + 9.3i along a, 1.9 + 8.7i along b and −2.7 + 7.7i along c.", "The remaining notes are on the crystal's structure and ground state.", "Learned potentials relaxed some other structures of this formula and put them higher, and DFT didn't calculate them, so one may still be lower."]}, "run_times": {"this_property": ["r²SCAN single point with independent-particle optics (12 atoms, 320 k-points, 80-point k-mesh for the optics, 202 bands, k·p interpolation between the k-points): 3.8 min on 4 vCPUs (Intel Xeon)."]}}